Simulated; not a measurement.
{"formula": "ZrFeSn", "space_group": "P-62m", "property": "magnetocrystalline anisotropy and orbital moments", "method": {"name": "r²SCAN with spin–orbit coupling, in the projected form, by second variation, summed by tetrahedra, without the spins' canting", "program": "dft", "known_error": "On 20 ferromagnetic metals in our tests, given their measured structures and orders, it had the measured easy direction for 16 and the anisotropy constant within a factor of two for 10, but another order can reverse its sign. r²SCAN has no unique form for spins that can tilt. On 60 random magnets with small cells, in the DFT code but with smearing, older PAW data and coarser k-meshes, the spin–orbit part in its multicollinear form, which we trust less, differed from the projected form's by a median of 21%, and had the other sign for 6."}, "notes": ["The anisotropy is for 0 K, and includes the dipolar energy. We haven't tested the orbital moments against measurements.", "The remaining notes are on the crystal's structure and ground state.", "r²SCAN puts the magnetic metals Cr, Fe and Co too low in energy beside many of their compounds, so one that has been made can seem unstable, most of all where that element is among its competing phases.", "r²SCAN can give a metal moments that are too large, or that the real one lacks, and can choose the wrong order."], "caution": "The crystal's structure or ground state is in some doubt; see the notes after the results.", "values": {"anisotropy_constant_MJ_per_m3": 0.053, "anisotropy_energy_meV_per_magnetic_atom": 0.018, "easy_axis": "c", "hard_axis": "[210]", "direction_is_clear_of_the_k_point_error": false, "orbital_moments_μB": {"spins along c": {"Zr": -0.005, "Fe1": 0.064, "Fe2": 0.074}, "spins along b": {"Zr": -0.008, "Fe1": 0.074, "Fe2": 0.068}}}, "structure": {"cell": {"a": 7.355, "c": 3.497}, "sites": [["Zr", "3f", 0.3886, 0, 0], ["Fe", "1a", 0, 0, 0], ["Fe", "2d", "1/3", "2/3", 0.5], ["Sn", "3g", 0.7263, 0, 0.5]], "relaxed_in": "r²SCAN", "starting_structure": "a calculated one from the Alexandria database"}, "ground_state": {"method": "r²SCAN", "program": "dft", "energy_above_hull_meV_per_atom": 142, "magnetic_order": "antiferromagnetic", "kind_of_order_is_decided_in_this_method": false}, "notes_on_the_results": {"notes": ["In the calculated order, spins are parallel out to 3.50 Å, and opposed in 2/3 of the Fe2–Fe2 pairs at 4.25 Å and in 2/3 of the Fe1–Fe2 pairs at 4.59 Å. An element's sites are numbered as they come in the structure. The real crystal's pattern can be another.", "Spin–orbit coupling is added to the collinear state by second variation. In r²SCAN the spin moments within atomic spheres are Zr ±0.16 and ±0.07; Fe1 ±2.00; Fe2 ±2.31 μB.", "The easiest direction comes out as c. Spins along b cost 0.0181 meV per magnetic atom more, and along [210], the hardest, 0.1023. The barrier between the first two is K = 0.053 MJ/m³, to within about 0.086 from the k-points and how they are summed. K is too near its error, so which direction is easier isn't settled. The order has less symmetry than the crystal, and this is for the domain whose spins are reversed by the shortest step along [110] and kept by that along b.", "In meV per magnetic atom, the energy along b less that along c is made of +0.052 from spin–orbit coupling in second variation with smearing, −0.059 from removing the smearing and +0.025 from the dipolar fields between the atoms (without a sample's shape). Half the change in each element's spin–orbit energy is Zr +0.028, Fe −0.016, Sn +0.037. That splits what two elements cause together equally between them, and would add up to the first part if second order were exact. The shares leave out what removing the smearing adds, so they are at best a rough guide to which element causes the anisotropy.", "Orbital moments are means over a site's atoms, projected on orthogonalised (Löwdin) atomic orbitals, in second variation, and positive where parallel to the atom's spin.", "The dipolar part is summed over the spin density of the run without spin–orbit coupling. It leaves out each atom's field on itself, taking an atom to be all the points that lie nearest to it. With touching spheres as the atoms, it would be +0.0247 meV per magnetic atom, in place of +0.0246.", "In its projected form, r²SCAN sees the spin density only along the direction that is being tested, so a tilt of the spins away from that direction has no exchange field. Symmetry lets the spins cant when they lie along some of these directions. The projected form leaves out the energy of that canting, which can exceed the whole anisotropy, and reverse its sign.", "The finest k-mesh has 4,455 points. The directions' energies are summed on it by tetrahedra, which have no smearing but converge more slowly with the k-mesh. The density, the spin and orbital moments and the elements' shares have a Gaussian smearing of 0.1 eV. The PAW data and the cutoff, of 561 eV, are the defaults of the DFT code.", "The remaining notes are on the crystal's structure and ground state.", "Another structure of this formula, one built by analogy with a form of ZrFeSi, in space group Pnma, lies 49 meV per atom below the crystal.", "The magnetic order is undecided, since the lowest states are too close to rank with confidence.", "In its magnetic order, a distortion shifts atoms by up to 0.04 Å, which is averaged out in the structure that is given."]}, "run_times": {"this_property": ["r²SCAN single point (18 atoms, 165 k-points, spin-polarised): 44 s on 8 vCPUs (Intel Xeon).", "NumPy and SciPy, dipolar sum over the spin density: 8 s on 8 vCPUs (Intel Xeon).", "r²SCAN single point with force-theorem magnetic anisotropy, continued from the converged state, 2 runs (18 atoms, 165 k-points, spin-polarised): 13 min (1,320-point k-mesh for the non-self-consistent bands) and 29 min (4,455-point k-mesh for the non-self-consistent bands) on 8 vCPUs (Intel Xeon).", "Together these used 5.7 vCPU-hours."]}}